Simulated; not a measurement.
{"formula": "Ti4V3Fe5", "space_group": "Amm2", "property": "relaxed structure and formation energy", "method": {"name": "r²SCAN", "program": "dft", "known_error": "On magnetic metals in our tests, it missed measured formation enthalpies by 0.08 eV per atom and volumes by 2% on average. Its competing phases and elements may have used any of our builds. Put on one zero, their energies agreed within 0.13 meV per atom in nine of ten, but about one magnetic run in fifty ended in another state."}, "notes": ["A learned potential took the relaxation's first steps, and DFT finished it. No distortion of lower symmetry was looked for, except any that an order of spins or orbitals brings, so the crystal may be unstable against one.", "The hull is built from a list of measured and predicted phases of these elements, in the same method. Most of those were relaxed by a learned potential and then loosely by DFT, which in a few left the potential's cell as it was.", "In our tests the cohesive energies of 22 transition metals missed by 0.4 eV per atom on average, and a compound carries its elements' errors in proportion.", "The states at the Fermi level are averaged over about 0.1 eV.", "A label such as Ti1 counts that element's sites, in the structure's order.", "The formation energy is relative to ω-Ti (lower in r²SCAN than its usual form), bcc V and ferromagnetic bcc Fe.", "Our list of phases has no other structure of this formula, so none was compared.", "r²SCAN puts the magnetic metals Cr, Fe and Co too low in energy beside many of their compounds, so one that has been made can seem unstable, most of all where that element is among its competing phases. In our tests, the formation energies of CoSb, Co₂P, Zr₂Co, HfCo₂, FeGe, FeSi and Cr₃Si lay about 0.1 to 0.2 eV per atom above measured ones, but those of Pt's alloys with Cr or Fe (CrPt₃, FePt, FePt₃ and Fe₃Pt) lay about as far below.", "r²SCAN can give a metal moments that are too large, or that the real one lacks, and can choose the wrong order."], "caution": "Some of these results are doubtful; see the notes after them.", "structure": {"cell": {"a": 7.953, "b": 4.86, "c": 8.405}, "sites": [["Ti", "4c", 0.1892, 0, 0], ["Ti", "4c", 0.3162, 0, 0.3345], ["V", "2a", 0, 0, 0.4815], ["V", "4c", 0.2517, 0, 0.6681], ["Fe", "2b", 0.5, 0, 0.8392], ["Fe", "4d", 0, 0.2451, 0.2432], ["Fe", "4e", 0.5, 0.2423, 0.0824]], "relaxed_in": "r²SCAN", "before_relaxation": {"source": "a guess, made by putting other elements into another crystal's structure, and relaxing or resizing it with learned potentials", "space_group": "Amm2", "cell": {"a": 7.914, "b": 4.898, "c": 8.462}, "sites": [["Ti", "4c", 0.1891, 0, 0], ["Ti", "4c", 0.3168, 0, 0.3347], ["V", "2a", 0, 0, 0.485], ["V", "4c", 0.2527, 0, 0.6684], ["Fe", "2b", 0.5, 0, 0.8406], ["Fe", "4d", 0, 0.2445, 0.2477], ["Fe", "4e", 0.5, 0.2421, 0.0829]]}}, "values": {"formation_energy_eV_per_atom": -0.14, "energy_above_hull_meV_per_atom": 41, "cohesive_energy_eV_per_atom": 4.81, "band_gap_eV": 0.0, "states_at_fermi_level_per_eV_per_atom": 0.73, "unenhanced_sommerfeld_coefficient_mJ_per_K2_per_mol_of_atoms": 1.72, "density_g_per_cm3": 6.37, "volume_Å3_per_atom": 13.54, "magnetic_order": "ferrimagnetic", "kind_of_order_is_decided_in_this_method": false, "net_moment_μB_per_formula_unit": 4.61, "dimensions_of_bonding": 3, "is_polar": true, "nearest_neighbours_Å": {"V–Fe": 2.33, "Fe–Fe": 2.36, "Ti–Fe": 2.8, "Ti–V": 2.8}, "neighbours": {"Ti1": "7 Fe (2 at 2.80, 3 at 2.82 and 2 at 2.91 Å), 5 V (1 at 2.83, 2 at 2.85 and 2 at 2.86 Å) and 4 Ti (2 at 2.98, 1 at 2.99 and 1 at 3.01 Å)", "Ti2": "4 V (1 at 2.80 and 3 at 2.85 Å), 8 Fe (2 at 2.83, 4 at 2.84 and 2 at 2.89 Å) and 4 Ti (1 at 2.92, 2 at 2.98 and 1 at 2.99 Å)", "V1": "4 Fe (2 at 2.33 and 2 at 2.52 Å), 2 V at 2.54 Å and 6 Ti (2 at 2.80 and 4 at 2.86 Å) [icosahedron]", "V2": "5 Fe (3 at 2.44 and 2 at 2.45 Å), 1 V at 2.54 Å and 6 Ti (1 at 2.83 and 5 at 2.85 Å) [icosahedron]", "Fe1 and Fe3": "4 Fe at 2.36 to 2.51 Å, 2 V at 2.44 to 2.45 Å and 6 Ti at 2.82 to 2.84 Å [icosahedron]", "Fe2": "4 V (1 at 2.33, 2 at 2.44 and 1 at 2.52 Å), 2 Fe at 2.38 and 2.48 Å and 6 Ti (2 at 2.80, 2 at 2.89 and 2 at 2.91 Å) [icosahedron]"}, "lowest_mixture_of_other_formulas": [{"formula": "TiFe", "space_group": "Pm-3m", "share_of_atoms": 0.667, "formation_energy_eV_per_atom": -0.228, "structure_is_from": "the Materials Project"}, {"formula": "V3Fe", "space_group": "P4/mmm", "share_of_atoms": 0.333, "formation_energy_eV_per_atom": -0.085, "structure_is_by_analogy": true}], "energy_above_that_mixture_meV_per_atom": 41}, "notes_on_the_results": {"notes": ["The relaxed crystal is itself among the listed phases, one built by analogy with a form of Ti₄V₃Mn₅.", "The magnetic order is undecided, since the lowest states are too close to rank with confidence."]}, "run_times": {"relaxation_and_ground_state": ["The learned potential PET-OMat, first guess at the structure, which DFT may not use (12 atoms): 9 s on 4 vCPUs (AMD EPYC).", "r²SCAN single point (12 atoms, 75 k-points, spin-polarised): 91 s on 4 vCPUs (Intel Xeon).", "r²SCAN single point, 10 runs (spin-polarised, light settings): from 33 s (12 atoms, 256 k-points) to 22 min (24 atoms, 144 k-points) on 16 vCPUs, summing to 66 min.", "r²SCAN relaxation, 3 runs (spin-polarised): from 73 s (12 atoms, 256 k-points, 6 steps) to 2.0 min (24 atoms, 128 k-points, 5 steps) on 16 vCPUs, summing to 4.5 min.", "r²SCAN single point (12 atoms, 288 k-points, light settings): 29 s on 4 vCPUs (Intel Xeon).", "r²SCAN single point, 45 runs (spin-polarised): from 13 s (12 atoms, 288 k-points, light settings) to 3.4 min (24 atoms, 144 k-points, light settings) on 16 vCPUs, summing to 42 min.", "r²SCAN relaxation, with its SCF unconverged (24 atoms, 128 k-points, spin-polarised): 7.4 min on 16 vCPUs (Intel Xeon).", "r²SCAN relaxation (24 atoms, 128 k-points, spin-polarised, 9 steps): 61 min on 32 vCPUs (Intel Xeon).", "r²SCAN single point with band energies (12 atoms, 600 k-points, bands at 244 k-points, spin-polarised): 91 s on 16 vCPUs (Intel Xeon).", "Together these used 65 vCPU-hours."]}}